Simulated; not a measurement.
{"step": "Ti(CH3CH(CH3)O)(CH3C(CH3)O)* → Ti(CH3CH(CH3)O)* + CH3C(CH3)O*", "face": "C49-TiSi₂(021)", "about": "Part of a network of reactions for the thermal atomic layer deposition of TiSi2 on itself. The slab was cut from the crystal at rev-vdW-DF2's lattice (a = 3.537, b = 13.585, c = 3.572 Å), and is 8.6 Å thick, with its lowest 56% of atoms held and Si outermost. In rev-vdW-DF2 it had the lowest surface energy, by only 0.1%, of 34 endings of 9 low-index faces that aren't polar, each in its smallest cell, at chemical potentials midway between those of the film's equilibria with its two neighbouring solids. In rev-vdW-DF2's tests of this slab with Cl, CO and an adatom, a finer k-mesh than the energies' moved an energy of adsorption by up to 0.010 eV (0.7%), a wider cell (where the site was the same) by 0.01 eV (0.8%), and more held layers by 0.04 eV (3.3%), where the percentages are of those energies' mean size. By rev-vdW-DF2's static energies this ending would take up more Si even at the film's Si-poor limit, so a lone fragment here binds to a face that would probably be partly covered. The solid TiSi2 of a cycle's reactions is the usual form, against which this one's static energy is -0.015 eV an atom in rev-vdW-DF2. The film is taken to be this form of the crystal, though it may grow in another, or be amorphous.", "method": "Plane-wave PAW DFT in our DFT code. rev-vdW-DF2 made the structures and vibrations, from starts that learned potentials proposed, and r²SCAN+rVV10, optB88-vdW and RPBE are single points on those structures. optB88-vdW is close kin to rev-vdW-DF2, so their agreement shows little, and RPBE has no dispersion, so it binds large fragments too weakly. A star marks what is adsorbed. Each fragment is alone in its cell on a clean face, where a film that grows is crowded and rough. Energies are electronic, with no zero-point energy unless they say so. The slab is Ti30Si60, with its lowest 50 atoms held, in a cell of 1.36 nm² by 27.5 Å, with a dipole correction. Its k-mesh is 2×2 shifted for structures and 3×3 for energies, which are extrapolated from a Gaussian smearing of 0.2 eV. Each energy had a search for lower electronic states. rev-vdW-DF2's also tested for a magnet, and the other methods have spin only where it found one. Wavenumbers are with the slab held still, so by the reduced mass the stretch of a bond to one of its atoms is too low, by up to about half where that atom is much the lighter. Reactants and products are each at their lowest found, and apart, from runs that aren't among those timed here. Atoms count as bonded within 1.22 times the sum of their covalent radii plus 0.1 Å, and hollows of different stacking aren't told apart.", "search": "The learned potential PET-MAD began 18 scans and 40 guesses with the bonds half made, and refined the lowest, which it also tried at 24 other places. Another learned potential climbed from 32 copies of the lowest tops. DFT tried 2 of the lowest paths, and a lower one may exist. Moves between sites and conformers are taken to be faster than the step. One calculator jumped between all these structures, which is the likely cause of any warning on its trajectory's energy.", "known_errors": ["Against 15 barriers of small molecules on Ru, Rh, Ir and NiAl, derived from measurements (three are those of functionals that match molecular beams, one of them RPBE), the mean absolute error was 0.41 eV (46% of the mean size) in rev-vdW-DF2, 0.50 (55%) in r²SCAN+rVV10, 0.35 (39%) in optB88-vdW and 0.16 (18%) in RPBE. On average rev-vdW-DF2 put the 7 from the gas 0.56 eV (77%) too low, the 5 splittings on the surface 0.29 eV (31%) too low and the 3 recombinations 0.28 eV (22%) too high. In rev-vdW-DF2, 29 differences between them of over 0.2 eV (0.87 on average) were 58% off, and 86% had the right sign. So rev-vdW-DF2 missed our pass mark (0.2 eV and 25%, with differences under 50% off and 85% right in sign). RPBE met it. Trends between faces are barely tested. No measured case had a halogen, a precursor or a large ligand, or was on Mo or a silicide.", "In all 26 whole reactions that were checked against tabulated enthalpies (of metal halides, carbonyls and RuO₄), all four methods put the way from the gaseous precursor to the film too far uphill, by a mean 1.6 to 1.9 eV a molecule (47% to 57% of the mean size). Their spread doesn't show this error, and how it's shared among the steps is unknown.", "A random 162 steps were searched again on PET-MAD alone, about three times as hard and from another seed. In rev-vdW-DF2 its top was over 0.1 eV lower (about 14% of a typical barrier) in 24, and that much higher in 11. Only 10 of the lower ones were converged saddles that lead to the products, and those were at most 0.5 eV lower.", "As a test of the program alone, VASP made r²SCAN+rVV10 single points on the same structures for 1099 steps of smaller fragments without spin. Its barriers differed from our DFT code's by a mean 0.004 eV (0.6% of their mean size), and by at most 0.03."], "outcome": "The top is a saddle that was converged on DFT's forces, with a negative curvature along its mode. DFT relaxations from its two sides gave the structures before and after it. Those could stop at 0.05 eV/Å, so either may be a shelf and no true minimum.", "top_above_the_reactants_eV": {"rev-vdW-DF2": 1.06, "r²SCAN+rVV10": 1.2, "optB88-vdW": 1.06, "RPBE": 0.97, "range": "0.23 eV, 21% of their mean size (0.14 eV without RPBE)"}, "reaction_energy_eV": {"rev-vdW-DF2": 0.57, "r²SCAN+rVV10": 0.72, "optB88-vdW": 0.59, "RPBE": 0.38, "range": "0.34 eV, 60% of their mean size (0.15 eV without RPBE)", "signs": "agree"}, "rates": {"about": "By transition-state theory, at kT/h over the highest in free energy of the top and the two sides, with no tunnelling, diffusion or count of equivalent paths. Where two fragments meet, a constant is per site, and is to be multiplied by both coverages. The adsorbate's atoms vibrate harmonically on a rigid slab, with imaginary modes and those under 50 cm⁻¹ raised to that, which understates the entropy of what is loosely bound.", "°C": [200, 300, 400], "forward": {"rev-vdW-DF2_zero_point_change_to_the_top_eV": -0.03, "rev-vdW-DF2_prefactor_over_the_top_at_300_°C_per_s": "5.7e+12", "log10_rate_constant_per_s": {"rev-vdW-DF2": [1.8, 3.7, 5.1], "r²SCAN+rVV10": [0.3, 2.5, 4.1], "optB88-vdW": [1.7, 3.7, 5.0], "RPBE": [2.7, 4.5, 5.7], "range": [2.4, 2.0, 1.6], "range_without_RPBE": [1.5, 1.2, 1.0]}}, "backward": {"rev-vdW-DF2_zero_point_change_to_the_top_eV": -0.03, "rev-vdW-DF2_prefactor_over_the_top_at_300_°C_per_s": "4.8e+12", "log10_rate_constant_per_s": {"rev-vdW-DF2": [7.8, 8.7, 9.3], "r²SCAN+rVV10": [8.0, 8.8, 9.4], "optB88-vdW": [8.0, 8.8, 9.4], "RPBE": [6.7, 7.8, 8.5], "range": [1.3, 1.0, 0.9], "range_without_RPBE": [0.2, 0.1, 0.1]}}}, "in_rev-vdW-DF2": {"apart": {"Ti(CH3CH(CH3)O)(CH3C(CH3)O)*": "Ti to 3 Si and 2 Ti; C to 1 Si; O to 2 Ti", "Ti(CH3CH(CH3)O)*": "Ti to 4 Si and 2 Ti", "CH3C(CH3)O*": "C to 1 Si; O to 1 Ti"}, "along_the_path": {"before": {"eV_against_the_top_on_the_structures_mesh": -0.33, "parting_Ti1–O22_Å": 1.91, "bonded": "Ti to 4 Si and 2 Ti; C to 1 Si; O to 1 Ti"}, "top": {"eV_against_the_top_on_the_structures_mesh": 0.0, "parting_Ti1–O22_Å": 2.58, "bonded": "Ti to 4 Si and 2 Ti; C to 1 Si; O to 1 Ti"}, "after": {"eV_against_the_top_on_the_structures_mesh": -0.28, "parting_Ti1–O22_Å": 3.81, "bonded": "Ti to 4 Si and 2 Ti; C to 1 Si; O to 2 Ti"}}, "at_the_top": {"bonds_to_the_slab_Å": {"Ti1–Si(s)": [2.52, 2.56, 2.73, 3.11], "Ti1–Ti(s)": [2.8, 3.0], "C17–Si(s)": [2.01], "O22–Ti(s)": [1.92]}, "own_bonds_Å": {"C2–C6": 1.52, "C6–C8": 1.52, "Ti1–O12": 1.79, "C6–O12": 1.42, "C13–C17": 1.52, "C17–C18": 1.52, "C17–O22": 1.44}, "bader_charge_e": -0.16, "bader_charges_e": {"Ti1": 1.45, "C2": 0.02, "C6": 0.52, "C8": 0.02, "O12": -1.09, "C13": 0.02, "C17": -0.04, "C18": 0.02, "O22": -1.11}, "work_function_eV": {"clean": 4.95, "with_it": 4.09}, "d_band_centre_of_the_bonded_atoms_when_clean_eV": 1.01, "largest_move_of_a_slab_atom_Å": 0.81, "wavenumbers_cm-1": "37i 33 43 48 90 93 102 146 156 175 210 221 228 231 235 266 272 301 345 429 433 438 465 547 567 780 840 896 902 904 915 963 984 1067 1106 1114 1121 1136 1148 1306 1311 1337 1345 1355 1361 1381 1409 1422 1425 1430 1431 1438 1452 2877 2889 2913 2934 2938 2948 2979 2999 3004 3005 3010 3017 3021", "structure_Å": "Ti1 0.00 0.00 0.80; C2 -0.64 2.31 3.70; H3 0.43 2.57 3.63; H4 -1.16 2.75 2.83; H5 -1.05 2.76 4.62; C6 -0.83 0.80 3.71; H7 -0.30 0.37 4.58; C8 -2.30 0.39 3.77; H9 -2.40 -0.70 3.74; H10 -2.76 0.77 4.70; H11 -2.84 0.82 2.91; O12 -0.23 0.24 2.55; C13 3.41 0.96 2.66; H14 4.32 1.18 3.24; H15 3.04 1.90 2.23; H16 2.64 0.55 3.33; C17 3.72 -0.07 1.58; C18 4.28 -1.35 2.20; H19 4.43 -2.15 1.46; H20 3.57 -1.74 2.95; H21 5.25 -1.16 2.69; O22 2.54 -0.42 0.84; Si(s) -0.43 -0.30 -1.88; Ti(s) -0.60 2.26 -1.08; Ti(s) 2.14 -0.08 -1.00; Si(s) -2.30 0.27 -0.29; Si(s) 0.30 -2.26 -0.27; Si(s) 1.78 2.41 -0.04; Si(s) 4.95 0.66 0.17"}}, "doubts": ["Some of these results are doubtful; see the notes after them."], "notes_on_the_results": {"doubts": ["Ti(CH3CH(CH3)O)(CH3C(CH3)O)* moves an atom of the slab by 1.0 Å, so it doesn't simply lie on the face as that was cut.", "CH3C(CH3)O* moves an atom of the slab by 0.86 Å, so it doesn't simply lie on the face as that was cut.", "The top moves an atom of the slab by 0.81 Å, so it doesn't simply lie on the face as that was cut."]}, "run_times": ["a search for a fragment's poses with the learned potential PET-MAD (112 atoms): 1,073 s on 16 vCPUs (Intel Xeon).", "a search for a step's saddles with the learned potential PET-MAD (112 atoms): 1,790 s on 16 vCPUs (Intel Xeon).", "rev-vdW-DF2 search for a saddle and its ends in our DFT code, with the learned potential PET-MAD choosing the steps, 2 runs (112 atoms): 547 to 872 s each on 16 vCPUs (AMD EPYC).", "rev-vdW-DF2 relaxation of a slab in our DFT code (90 atoms): 52 s on 16 vCPUs (Intel Xeon).", "rev-vdW-DF2 single point on a slab in our DFT code, with a search for lower electronic states, 3 runs (90 to 112 atoms): 22 to 345 s each on 16 vCPUs (AMD EPYC).", "r²SCAN+rVV10 single point on a slab in our DFT code, with a search for lower electronic states, 2 runs (90 to 112 atoms): 124 to 239 s each on 16 vCPUs (AMD EPYC).", "optB88-vdW single point on a slab in our DFT code, with a search for lower electronic states, 2 runs (90 to 112 atoms): 68 to 122 s each on 16 vCPUs (Intel Xeon).", "RPBE single point on a slab in our DFT code, with a search for lower electronic states, 2 runs (90 to 112 atoms): 38 to 56 s each on 16 vCPUs (AMD EPYC).", "searches for saddles and their ends with a learned potential, and not DFT (112 atoms): 37 s on one shared H100.", "rev-vdW-DF2 force constants of an adsorbate by finite differences in our DFT code, 4 runs (112 atoms): 575 to 1,327 s each on 16 vCPUs (AMD EPYC, Intel Xeon)."]}